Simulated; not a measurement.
{"formula": "Er", "space_group": "P6_3/mmc", "property": "relaxed structure and ground state", "method": {"name": "PBEsol", "program": "our DFT code", "in_general": "The crystal is relaxed with density functional theory in our DFT code, a plane-wave PAW code, using PBEsol, a GGA functional, with spin. DFT starts from a learned potential's guess (PET-MAD or PET-OMat) where that lies near the starting structure, and from the starting structure too where the guess goes far. A few collinear magnetic orders are tried wherever a moment survives, and the relaxation keeps the starting symmetry unless such an order lowers it. All this is at 0 K, for perfectly ordered crystals, without zero-point energy, spin–orbit coupling, a Hubbard U or long-range dispersion forces.", "caveats": ["Holding 4f in the core can leave false steps in formation energy against La and Lu, which keep it in the valence. We haven't measured them in PBEsol. A frozen 4f shell overstates the lanthanides' contraction. In our r²SCAN tests against measured cells, insulators' volumes were typically 2% too large with Pr or Nd and 1 to 2% too small with Dy to Tm, against 0.5% too large with Y, La or Lu.", "Our PAW files hold the 4f electrons of Er in the core, as those of a trivalent ion, so its 4f moments and levels are left out unless a method treats that shell by name."]}, "notes": ["Er is calculated as trivalent, with its 4f electrons held in the core, so their moment and levels are left out. Its PAW file is pslibrary's, regenerated by Quantum ESPRESSO 7.5's atomic code with an added f projector that was set by agreement with VASP.", "Holding 4f in the core can leave false steps in formation energy against La and Lu, which keep it in the valence. We haven't measured them in PBEsol. A frozen 4f shell overstates the lanthanides' contraction. In our r²SCAN tests against measured cells, insulators' volumes were typically 2% too large with Pr or Nd and 1 to 2% too small with Dy to Tm, against 0.5% too large with Y, La or Lu."], "structure": {"cell": {"a": 3.517, "c": 5.452}, "sites": [["Er", "2c", "1/3", "2/3", 0.25]], "relaxed_in": "PBEsol", "starting_structure": "a measured one from the Crystallography Open Database", "before_relaxation": {"space_group": "P6_3/mmc", "cell": {"a": 3.559, "c": 5.587}, "sites": [["Er", "2c", "1/3", "2/3", 0.25]]}}, "values": {"volume_Å3_per_atom": 29.19, "density_g_per_cm3": 9.51, "formation_energy_eV_per_atom": 0.0, "band_gap_eV": 0.0, "magnetic_order_without_4f_moments": "none"}, "measured": ["Measured at an unlisted temperature: a = 3.559 Å and c = 5.587 Å (Spedding et al., Acta Crystallographica, 1956; COD 9010995). The relaxed volume is 4.7% smaller."], "notes_on_the_results": {"notes": ["Relaxed Er: space group P6_3/mmc, 2 atoms in the primitive cell, 29.19 Å³ per atom, 9.51 g/cm³", "Neighbours: Er has 12 Er (6 at 3.40 and 6 at 3.52 Å) [anticuboctahedron].", "Formation energy: 0.000 eV per atom, from hcp Er (space group P6_3/mmc).", "Magnetism: no moments. No lower state came from starting with parallel or opposed spins. Er's 4f moment is left out, since its 4f electrons are held in the core.", "Band gap (PBEsol): none, so it is a metal. The density of states at the Fermi level, averaged over about 0.1 eV, is 1.65 per eV per atom."]}, "run_times": {"this_calculation": ["Our DFT code, PBEsol single point, 6 runs: from 1 s (2 atoms, 196 k-points, spin-polarised) to 13 s (4 atoms, 576 k-points, spin-polarised, light settings) on 4 vCPUs (AMD EPYC), summing to 30 s.", "Our DFT code, PBEsol relaxation, 2 runs (2 atoms): 5 s (1,764 k-points, 6 steps) and 9 s (4,332 k-points, 4 steps) on 4 vCPUs (AMD EPYC).", "Our DFT code, PBEsol single point with band energies (2 atoms, 847 k-points, bands at 300 k-points): 2 s on 4 vCPUs (AMD EPYC).", "Together these used 3.1 vCPU-minutes."]}}